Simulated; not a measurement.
{"formula": "Cs3ScNp2Se6", "space_group": "C2/m", "property": "refractive index and optical absorption", "method": {"name": "r²SCAN+rVV10 by independent particles, moved to HSE06's gap, without excitons, local fields, phonons or spin–orbit coupling", "program": "dft", "known_error": "We have no test on magnets, and in our tests on 54 other crystals with direct gaps over 1.2 eV, it missed the refractive index measured below the gap by 3% on average."}, "notes": ["Spin–orbit coupling, which is left out, splits a partly filled f shell, and may change the gap and this spectrum markedly.", "The onsets share the error of HSE06's gap. We have no test on such magnets, and in our tests on four magnetic dioxides of actinides HSE06 missed the measured gap by 0.3 eV on average.", "Coordinates of k are in the reciprocal axes of the conventional cell.", "The remaining notes are on the crystal's structure and ground state.", "A partly filled 5f shell has several states in r²SCAN, and a calculation can end in one that is up to 0.1 eV per atom above the lowest, with another gap and another ranking of the magnetic orders.", "The ground state's moments on neptunium are the spins alone, without the orbital moments that spin–orbit coupling brings. The real moments on neptunium, and their order, may be quite different, or they may vanish.", "r²SCAN puts the filled 5f levels of neptunium too high and the empty ones too low, so the real gap may be much wider than r²SCAN's.", "The ground state's two gaps alone don't show whether spin–orbit coupling has inverted the bands.", "With spin–orbit coupling a gap in r²SCAN+rVV10 is usually too narrow, unless the bands are inverted, so it needn't be nearer the real one than the gap without.", "r²SCAN+rVV10 can choose the wrong magnetic order, or give one to a crystal that really has none."], "caution": "Some of these results are doubtful; see the notes after them.", "values": {"refractive_index_at_long_wavelengths": 2.46, "electronic_permittivity": 6.03, "refractive_index_at_589_nm": 2.83, "refractive_index_at_589_nm_by_polarisation": {"perpendicular to the ab plane": 2.4, "along b": 3.03, "along a": 3.04}, "birefringence_at_long_wavelengths": 0.32, "birefringence_at_589_nm": 0.636, "abbe_number": null, "onset_of_direct_absorption_at_1_per_μm_eV": 1.66, "onset_above_band_gap_eV": 0.25, "onset_of_direct_absorption_at_10_per_μm_eV": 2.05, "direct_absorption_at_589_nm_per_μm": 12, "efficiency_of_an_ideal_solar_cell_0.5_μm_thick_by_direct_absorption_percent": 23.9}, "structure": {"cell": {"a": 7.343, "b": 12.715, "c": 8.636, "beta": 106.48}, "sites": [["Cs", "2a", 0, 0, 0], ["Cs", "4g", 0, 0.3296, 0], ["Sc", "2d", 0, 0.5, 0.5], ["Np", "4h", 0, 0.1663, 0.5], ["Se", "4i", 0.2471, 0, 0.6866], ["Se", "8j", 0.2191, 0.3424, 0.6846]], "relaxed_in": "r²SCAN+rVV10", "starting_structure": "a calculated one from the Alexandria database"}, "ground_state": {"method": "r²SCAN+rVV10", "program": "dft", "energy_above_hull_meV_per_atom": 14, "magnetic_order": "ferromagnetic", "kind_of_order_is_decided_in_this_method": false}, "notes_on_the_results": {"notes": ["Every transition is moved up by 0.86 eV, which makes the least direct gap 1.66 eV, as in HSE06. The band gap in HSE06 is 1.41 eV, and without phonons nothing is absorbed between the two.", "The transition across r²SCAN+rVV10's least direct gap, at the zone-boundary point k = (0.5, 0.5, −0.5), is weak: its Kane energy 2|p|²/m is 0.69 eV, as a mean over polarisations. The first transition at that point whose mean Kane energy is 1 eV or more lies 1.89 eV higher.", "Some polarisation reaches 1 per μm at 1.66 eV, and at 2.19 eV all of them do, a spread of 0.53 eV. The first polarisation lies along a and the last perpendicular to the ab plane, 90° apart.", "Up to 9 eV, the mean ε₂, smoothed by 0.1 eV, has peaks of 4.1 at 2.3 eV, 5.5 at 4.2 eV, 5.6 at 5.1 eV and 7.0 at 7.8 eV.", "Light of 589 nm lies above the direct gap, so the index there is the real part of a complex one, which we haven't tested and which can change fast with the wavelength. The mean index doesn't rise from 656 nm to 486, where it is 2.86 and 2.07, so it has no Abbe number.", "Sunlight (AM1.5G) offers 32.6 mA/cm² above the band gap of 1.41 eV, of which a film 500 nm thick on a mirror, with no reflection at its front, absorbs 23.6 by direct transitions. With only the radiative loss of a perfect absorber with that gap, a film's efficiency would be 23.9%. That is as uncertain as the absorption near the edge.", "The shift exceeds the gap that it corrects, so the strength of the absorption near the edge is uncertain. Where that absorption is strong, the index is uncertain too, even at long wavelengths. In a magnet one shift for all transitions is crude, and those within an ion's own shell, which colour many such crystals, are missing. With Np, spin–orbit coupling could lower the edge by anything from almost nothing to about 1.2 eV, and no value from this spectrum is corrected for that. If p, d or f levels of Np form a band edge, spin–orbit coupling mixes them, which can brighten a weak or forbidden transition, though not one that parity forbids, and can shrink the spread between polarisations. r²SCAN+rVV10 misplaces the f levels of Np, so the transitions from or to them are unreliable.", "The remaining notes are on the crystal's structure and ground state.", "The magnetic order is undecided, since the lowest states are too close to rank with confidence.", "The gap depends on the order: in r²SCAN+rVV10 and on the same k-points, another state, with opposed spins and no net moment, has a gap that is 0.12 eV wider."]}, "run_times": {"this_property": ["HSE06 single point with band energies, 2 runs (12 atoms, 3×3×3 k-mesh, bands at 8 k-points, spin-polarised): 8.7 to 18 min each on 16 vCPUs (Intel Xeon).", "PBEsol+U single point, 2 runs (12 atoms, 8 k-points, spin-polarised): 16 s to 3.0 min each on 4 vCPUs (Intel Xeon).", "PBEsol+U search for the lowest filling of the orbitals (12 atoms, 8 k-points, spin-polarised, light settings): 55 s on 4 vCPUs (Intel Xeon).", "r²SCAN+rVV10 single point with independent-particle optics, 2 runs (12 atoms, 100 k-points, spin-polarised): 16 min (1 k-point for the optics, 49 empty bands) and 16 min (96 empty bands, k·p interpolation between the k-points) on 16 vCPUs (Intel Xeon).", "Together these used 16 vCPU-hours."]}}